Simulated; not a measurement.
{"property": "XPS core-level shifts at a defect", "host": "monoclinic HfO₂", "formula": "HfO2", "space_group": "P2_1/c", "defect": "W on a site of Hf next to Zr on a site of Hf", "symbol": "W_Hf–Zr_Hf(+2)", "charge": 2, "series": ["Core-level shifts of W in monoclinic HfO₂", "Core-level shifts of Zr in monoclinic HfO₂", "Core-level shifts of the host's atoms around a guest on a site of Hf next to Zr on a site of Hf in monoclinic HfO₂"], "method": "Every value is calculated by DFT, and not measured, in the plane-wave PAW program VASP 6.6.1. The cell has 144 sites, on a lattice from r²SCAN in our DFT code, with one mean-value k-point, a cutoff of 410 eV and the PAW files Hf_sv_GW, O, W_sv and Zr_sv. The start is the lowest state of this charge in an earlier search of many sites, shapes and spins, in r²SCAN and HSE06. Its relaxation is in the meta-GGA r²SCAN, as a closed shell. That state's bonds, charges and core levels are used to choose at most three atoms, within 5.5 Å of the defect. On that structure, r²SCAN, the screened hybrid HSE06 and the GGA PBEsol give each one's binding energy as the difference of two total energies (ΔSCF), without and with a whole core hole. Its electron leaves the cell, the valence electrons relax, and the atoms and the other core electrons are held. The hole has no spin, and there is no spin–orbit coupling. Such an energy holds a constant of the PAW file, so only its shift is given, from a reference in the same supercell. Our own code aligns each cell with the perfect one by its far atoms' core levels, and takes out the potential of a charged defect's images, as Kumagai and Oba's point charges (Phys. Rev. B 89, 195205) in the crystal's calculated static permittivity. Bader charges are from critic2, with the smooth valence density summed in the whole density's basins, so they can differ from all-electron ones. The warm-ups start from neutral atoms' density, which in a charged cell draws a harmless warning from VASP's mixer (BRMIX).", "definitions": "A positive shift is to a higher binding energy. It's that between two peaks of one sample, with one Fermi level, in the limit of few defects. A defect that moves the Fermi level also moves all the peaks together, which isn't counted. A charged defect's own potential is counted, with no screening by free carriers or by a nearby defect of the other sign. The initial-state part is from the Kohn–Sham core level in the ground state, and the screening part is the rest, which is negative where the electrons screen the hole better than at the reference. The final state is the one that an SCF with a closed shell reached, and there are no satellites, widths or intensities. Few atoms lie beside a dilute defect, so a shift doesn't show that its peak could be seen. A small v is a vacancy.", "lab_check": "This method missed its lab check, whose mark was a mean miss of 25%. On 36 shifts of a host's atom with one or two known bonds changed, r²SCAN's mean miss was 0.63 eV, or 56% of the measured shifts' mean size (59% in HSE06 and 52% in PBEsol). Of the 34 that were measured at 0.3 eV or more, it gave 33 the right sign and 1 almost no shift, but it gave the smaller shift of Si–H in silicon the wrong sign. All are lines of O, C, Si, Ge or As, so no metal's line was checked, and none was measured at a lone defect in a bulk crystal. They are of the same bond at a surface, at an interface or in a film, where its strain, screening and charge differ. Our shift was too large in 13 of the 14 where our defect was charged (mostly O–H), and too small in 15 of the 22 where it was neutral. On 6 shifts between two forms of a guest, mostly in heavily doped or implanted samples, r²SCAN's mean miss was 2.55 eV (89%), with every sign right. Most of that miss is from two shifts in SiO₂ between forms of opposite charge, which it made about 2.5 times too large.", "known_error": "In our tests in r²SCAN, a cell about twice as large moved 35 shifts at 16 charged defects by a mean 0.02 eV (1.5% of their mean size) and at most 0.08, and 12 shifts at 6 neutral ones by a mean 0.04 eV (6%) and at most 0.15, at a deep defect in silicon. A cutoff of 600 eV with harder PAW files for the light elements moved 20 shifts by a mean 0.01 eV (0.7%). Like atoms' core levels in the perfect cells differ by up to 0.04 eV, and mostly by under 0.01, so a shift of under 0.1 eV means little. Searching 61 defects again, with three times the random moves, found a lower state at 7 of their 183 stable charges (4%).", "lines": [{"line": "W 4f", "atom": "W1", "which": "the defect's own W", "neighbours_in_r²SCAN": "7 O at 1.87 to 2.19 Å", "Bader_charge_in_r²SCAN_e": 3.05, "against": "the line of W_Hf(+2) in the same crystal", "shift_eV": {"r²SCAN": -0.02, "HSE06": -0.02, "PBEsol": -0.02}, "agreement_between_methods": "The three methods agree that it's within 0.1 eV of zero. They span 0.00 eV.", "parts_in_r²SCAN_eV": {"initial_state": -0.02, "screening": 0.0}, "alignment_and_images_included_in_r²SCAN_eV": 0.0, "reference_sites_in_r²SCAN": [{"neighbours": "7 O at 1.87 to 2.19 Å", "Bader_charge_e": 3.05}]}, {"line": "Zr 3d", "atom": "Zr2", "which": "the defect's own Zr", "neighbours_in_r²SCAN": "7 O at 2.04 to 2.28 Å", "Bader_charge_in_r²SCAN_e": 2.67, "against": "the line of Zr_Hf(0) in the same crystal", "shift_eV": {"r²SCAN": 0.49, "HSE06": 0.5, "PBEsol": 0.46}, "agreement_between_methods": "The three methods agree on the sign. They span 0.04 eV, or 8% of their mean size.", "parts_in_r²SCAN_eV": {"initial_state": 0.5, "screening": -0.01}, "alignment_and_images_included_in_r²SCAN_eV": 0.34, "reference_sites_in_r²SCAN": [{"neighbours": "7 O at 2.05 to 2.26 Å", "Bader_charge_e": 2.66}]}, {"line": "O 1s", "atom": "O3", "which": "the O whose bonds the defect changes most, or one of several such, which is on or near a site of its own, 1.9 Å from the nearest part of the defect", "neighbours_in_r²SCAN": "1 W at 1.87 Å, 1 Hf at 2.20 Å and 1 Zr at 2.28 Å", "Bader_charge_in_r²SCAN_e": -1.15, "against": "the line of O on the same kind of site in the perfect crystal", "shift_eV": {"r²SCAN": 1.34, "HSE06": 1.42, "PBEsol": 1.26}, "shift_from_the_mean_line_of_all_its_sites_eV": {"r²SCAN": 1.1, "HSE06": 1.16, "PBEsol": 1.03}, "agreement_between_methods": "The three methods agree on the sign. They span 0.16 eV, or 12% of their mean size.", "parts_in_r²SCAN_eV": {"initial_state": 1.77, "screening": -0.43}, "alignment_and_images_included_in_r²SCAN_eV": 0.36, "reference_sites_in_r²SCAN": [{"share": 0.5, "neighbours": "4 Hf at 2.14 to 2.25 Å", "Bader_charge_e": -1.35, "shift_from_the_mean_eV": 0.24}, {"is_this_atom's": true, "share": 0.5, "neighbours": "3 Hf at 2.04 to 2.14 Å", "Bader_charge_e": -1.29, "shift_from_the_mean_eV": -0.24}]}], "structure_in_r²SCAN": {"shape": "One W lies on a 7-fold site of Hf, with 7 O at 1.87 to 2.19 Å. One Zr lies on a 7-fold site of Hf, with 7 O at 2.04 to 2.28 Å. Those two atoms are 3.44 Å apart.", "largest_force_eV_per_Å": 0.03, "triplet_above_the_closed_shell_at_this_structure_and_k_point_eV": 3.0, "nearest_and_most_shifted_atoms": {"columns": "atom, x, y and z (Å from the defect's middle), Bader charge (e), and initial-state shift (eV; Hf 4f, O 1s, W 4f and Zr 3d) from its own site in the perfect crystal, or for one of the defect's own atoms from its reference", "rows": ["W1 -0.205 -1.078 1.327 +3.05 -0.02", "Zr2 0.205 1.079 -1.327 +2.67 +0.50", "O3 0.913 0.281 0.693 -1.15 +1.77", "O4 1.350 -2.145 1.579 -1.17 +1.39", "O5 -0.800 -2.459 0.043 -1.25 +1.19", "O6 -1.688 -0.053 2.212 -1.26 +1.13", "O7 0.472 -0.498 3.151 -1.22 +1.04", "O8 1.389 -0.447 -1.983 -1.29 +0.39", "O9 1.921 2.121 -0.943 -1.29 +0.47", "O10 -0.444 2.530 -2.703 -1.35 +0.42", "O11 -1.301 -0.098 -0.253 -1.29 +0.89", "O12 -1.239 -2.590 2.524 -1.31 +0.60", "O13 -0.940 0.011 -2.915 -1.35 +0.41", "O14 -0.866 2.600 -0.071 -1.35 +0.38", "Hf15 2.257 -1.531 3.537 +2.66 +0.48", "Hf16 0.646 -1.113 -3.887 +2.66 +0.31", "Hf17 2.688 -3.723 0.870 +2.67 +0.52"]}, "references": {"W_Hf(+2)": "One W lies on a 7-fold site of Hf, with 7 O at 1.87 to 2.19 Å.", "Zr_Hf(0)": "One Zr lies on a 7-fold site of Hf, with 7 O at 2.05 to 2.26 Å."}, "primitive_cell_Å": ["5.1136 0.0000 -0.0068", "0.0000 5.1816 0.0000", "-0.8647 0.0000 5.2237"], "supercell_matrix": [[-1, 2, -1], [1, 2, 1], [2, -1, -1]], "nearest_image_Å": 12.4}, "run_times": ["r²SCAN relaxation in VASP, with core levels and a triplet's single point, 3 runs (144 atoms): 491 to 991 s each on 16 vCPUs (AMD EPYC, Intel Xeon).", "r²SCAN relaxation of the perfect cell in VASP, with core levels and Bader charges (144 atoms): 341 s on 16 vCPUs (AMD EPYC).", "r²SCAN single point in VASP, and its Bader charges in critic2, 4 runs (144 atoms): 203 to 274 s each on 16 vCPUs (AMD EPYC, Intel Xeon).", "r²SCAN single points without a core hole and with each, in VASP, from a semilocal warm-up, 4 runs (144 atoms): 433 to 1,167 s each on 16 vCPUs (AMD EPYC, Intel Xeon).", "HSE06 single point without a core hole, in VASP, from a semilocal warm-up, 4 runs (144 atoms): 1,089 to 2,186 s each on 16 vCPUs (AMD EPYC, Intel Xeon).", "HSE06 single point with a core hole, in VASP, from a semilocal warm-up, 7 runs (144 atoms): 1,254 to 1,829 s each on 16 vCPUs (AMD EPYC, Intel Xeon).", "PBEsol single points without a core hole and with each, in VASP, from a semilocal warm-up, 4 runs (144 atoms): 336 to 589 s each on 16 vCPUs (AMD EPYC).", "PBEsol single point without a core hole, in VASP, from a semilocal warm-up (144 atoms): 222 s on 16 vCPUs (AMD EPYC)."]}